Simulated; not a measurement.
{"formula": "Cu2BeSiSe4", "space_group": "I-42m", "property": "relaxed structure and formation energy", "method": {"name": "r²SCAN", "program": "dft", "known_error": "On compounds other than oxides and halides in our tests, it missed measured formation enthalpies by 0.06 eV per atom and volumes by 1.6% on average. Its competing phases and elements may have used any of our builds. Put on one zero, their energies agreed within 0.13 meV per atom in nine of ten, but about one magnetic run in fifty ended in another state."}, "notes": ["A learned potential took the relaxation's first steps, and DFT finished it. No distortion of lower symmetry was looked for, except any that an order of spins or orbitals brings, so the crystal may be unstable against one.", "The hull is built from a list of measured and predicted phases of these elements, in the same method. Most of those were relaxed by a learned potential and then loosely by DFT, which in a few left the potential's cell as it was.", "In our tests the cohesive energies of 22 transition metals missed by 0.4 eV per atom on average, and a compound carries its elements' errors in proportion.", "The formation energy is relative to fcc Cu, hcp Be, diamond Si and trigonal Se.", "r²SCAN puts Cu's and Ag's filled d levels too high, so such a compound's gap is typically 0.6 to 1.1 eV too narrow, and can close."], "structure": {"cell": {"a": 5.312, "c": 11.176}, "sites": [["Cu", "4d", 0, 0.5, 0.25], ["Be", "2a", 0, 0, 0], ["Si", "2b", 0, 0, 0.5], ["Se", "8i", 0.247, 0.247, 0.1187]], "relaxed_in": "r²SCAN", "before_relaxation": {"source": "a calculated one, made by putting other elements into a structure from the Materials Project or the Crystallography Open Database and relaxing it with the learned potential PET-OMat", "space_group": "I-42m", "cell": {"a": 5.356, "c": 11.273}, "sites": [["Cu", "4d", 0, 0.5, 0.25], ["Be", "2a", 0, 0, 0], ["Si", "2b", 0, 0, 0.5], ["Se", "8i", 0.2457, 0.2457, 0.1189]]}}, "values": {"formation_energy_eV_per_atom": -0.477, "energy_above_hull_meV_per_atom": 37, "cohesive_energy_eV_per_atom": 3.77, "band_gap_eV": 1.0, "gap_is_direct": false, "least_direct_gap_eV": 1.02, "density_g_per_cm3": 5.06, "volume_Å3_per_atom": 19.71, "magnetic_order": "none", "dimensions_of_bonding": 3, "is_polar": false, "nearest_neighbours_Å": {"Be–Se": 2.28, "Si–Se": 2.32, "Cu–Se": 2.38}, "neighbours": {"Cu": "4 Se at 2.38 Å [CuSe₄ tetrahedron, angles 104 to 112°]", "Be": "4 Se at 2.28 Å [BeSe₄ tetrahedron]", "Si": "4 Se at 2.32 Å [SiSe₄ tetrahedron]", "Se": "1 Be at 2.28 Å, 1 Si at 2.32 Å and 2 Cu at 2.38 Å"}, "shortest_distances_of_other_pairs_Å": {"Cu–Cu": 3.76, "Be–Si": 3.76, "Cu–Be": 3.85, "Cu–Si": 3.85}, "lowest_mixture_of_other_formulas": [{"formula": "Cu3SiSe4", "space_group": "I-42m", "share_of_atoms": 0.571, "formation_energy_eV_per_atom": -0.36, "structure_is_from": "OQMD"}, {"formula": "BeSe", "space_group": "F-43m", "share_of_atoms": 0.25, "formation_energy_eV_per_atom": -0.939, "structure_is_from": "the Materials Project"}, {"formula": "SiSe2", "space_group": "P2_1/c", "share_of_atoms": 0.134, "formation_energy_eV_per_atom": -0.526, "structure_is_by_analogy": true}, {"formula": "Cu4Si", "space_group": "P2_13", "share_of_atoms": 0.045, "formation_energy_eV_per_atom": -0.081, "structure_is_from": "our own calculations"}], "energy_above_that_mixture_meV_per_atom": 37}, "notes_on_the_results": {"notes": ["Through its 4 Se, Cu shares corners with 4 Cu (Cu–Se–Cu 104°), 4 Be and 4 Si. Through its 4 Se, Be shares corners with 8 Cu and 4 Si. Through its 4 Se, Si shares corners with 8 Cu and 4 Be.", "Another structure of this formula, one from our own calculations in space group I-4, lies 34 meV per atom below the crystal. That structure has a formation energy of −0.511 eV per atom and 19.7 Å³ per atom, and is listed with 8 atoms in its primitive cell. On its own mesh of k-points, that structure's gap is 1.6 eV in r²SCAN.", "The SiSe₂ in the mixture lies 9 meV per atom below a measured form, which is in space group Ibam (COD 2107125).", "No moments survive from a start with parallel spins.", "The band gap is indirect, from Γ to the zone-boundary point k = (0.5, 0.5, 0). The least direct gap lies at Γ. Here k is in the reciprocal axes of the conventional cell."]}, "run_times": {"relaxation_and_ground_state": ["The learned potential PET-MAD, first guess at the structure, which DFT may not use (8 atoms): 11 s on 4 vCPUs (AMD EPYC).", "r²SCAN single point, 2 runs (8 atoms): 8 s (75 k-points, spin-polarised) and 9 s (245 k-points) on 4 vCPUs (AMD EPYC).", "r²SCAN relaxation (8 atoms, 75 k-points, 5 steps): 10 s on 4 vCPUs (AMD EPYC).", "r²SCAN single point with band energies, 2 runs (8 atoms, 75 k-points): 8 s (bands at 21 k-points) and 14 s (bands at 61 k-points) on 4 vCPUs (AMD EPYC).", "Together these used 4.0 vCPU-minutes."]}}